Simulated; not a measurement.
{"formula": "Pb2MnAlO2(BO3)2", "space_group": "P2_1/c", "property": "orbital make-up of the electronic states", "method": {"name": "r²SCAN+U (U = 1.7 eV on Mn), with Löwdin's projections of the states", "program": "our DFT code", "known_error": "In our tests on eleven compounds of Cr to Ni, VASP's U, which acts on other orbitals than our DFT code's, gave the d states 1 to 9 points more of the valence edge, in one made the lowest empty state another band's, and moved the d states' centre up by up to 0.4 eV and the anion's p down by up to 0.6 in the five where those were compared, while another choice of orbitals often changes a share by 10 to 60% of itself."}, "notes": ["Our DFT code projects the states on free atoms' orbitals, made orthogonal by Löwdin's method, and our own script averages over energy, so counts and shares are approximate.", "A shell's centre is the mean energy of the middle 80% of its filled states, over all its element's atoms, and its marks are the means around their 10% and 90% points. Its count includes its share of the bonds, so a formally empty shell has one too.", "What a shell has below the lowest energy that is counted, as in the 2s bands of N, O and F, is left out, so its count can be short.", "Energies are from the valence-band top, and states are counted down to −12 eV, or −17 for Pb 6s. A shell may have gaps between its marks, so its centre is a mean and needn't be a level. Weight in a distant band can pull a mark far out, and the centre too.", "The U lowers the filled states of the shell that it acts on and raises the empty ones, so these figures depend on its size.", "The shares of the highest filled and the lowest empty state are means over any states that are degenerate with them. Those within 0.3 eV can differ, since a flatter band nearby can outweigh that state.", "The rest of the states lies in shells that aren't named, such as most elements' outer s, or in no orbital, as between the atoms. Most metals' empty p shells aren't projected on, so their neighbours' counts and shares take in part of that weight.", "These states are calculated without spin–orbit coupling, which would split Pb 6p.", "The remaining notes are on the crystal's structure and ground state.", "In our tests on oxides, the gap in r²SCAN with a U missed measured ones by 0.5 eV on average, and was about as often too wide as too narrow.", "r²SCAN+U can choose the wrong magnetic order, or give one to a crystal that really has none."], "caution": "The crystal's structure or ground state is in some doubt; see the notes after the results.", "structure": {"cell": {"a": 5.922, "b": 6.993, "c": 9.924, "beta": 124.27}, "sites": [["Pb", "4e", 0.094, 0.0668, 0.3593], ["Mn", "2a", 0, 0, 0], ["Al", "2b", 0.5, 0, 0], ["B", "4e", 0.5025, 0.7195, 0.2377], ["O", "4e", 0.1484, 0.098, 0.8897], ["O", "4e", 0.2242, 0.1694, 0.1868], ["O", "4e", 0.3685, 0.6653, 0.3092], ["O", "4e", 0.3753, 0.6825, 0.5941]], "relaxed_in": "r²SCAN+U (U = 1.7 eV on Mn)", "starting_structure": "a calculated one from the Materials Project"}, "values": {"filled_shells": {"Pb 6s": {"electrons_per_atom": 1.8, "centre_eV": -6.4, "lower_mark_eV": -8.8, "upper_mark_eV": -1.6}, "Pb 6p": {"electrons_per_atom": 1.0, "centre_eV": -3.75, "lower_mark_eV": -6.6, "upper_mark_eV": -1.5}, "Mn 3d": {"electrons_per_atom": 4.9, "centre_eV": -3.8, "lower_mark_eV": -6.3, "upper_mark_eV": -1.3}, "Al 3p": {"electrons_per_atom": 0.7, "centre_eV": -5.63, "lower_mark_eV": -8.1, "upper_mark_eV": -2.8}, "B 2p": {"electrons_per_atom": 1.1, "centre_eV": -5.63, "lower_mark_eV": -7.5, "upper_mark_eV": -3.6}, "O 2p": {"electrons_per_atom": 5.0, "centre_eV": -4.01, "lower_mark_eV": -7.4, "upper_mark_eV": -1.8}}, "shares_within_0.3_eV_of_the_valence_band_top_percent": {"O 2p": 58, "Mn 3d": 37, "B 2p": 1, "the rest": 4}, "shares_within_0.3_eV_of_the_conduction_band_bottom_percent": {"Mn 3d": 51, "O 2p": 30, "Pb 6p": 8, "Pb 6s": 1, "B 2p": 1, "Al 3p": 1, "the rest": 9}, "shares_of_the_highest_filled_state_percent": {"O 2p": 60, "Mn 3d": 36, "the rest": 4}, "shares_of_the_lowest_empty_state_percent": {"Mn 3d": 52, "O 2p": 27, "Pb 6p": 8, "Pb 6s": 1, "Al 3p": 1, "B 2p": 1, "the rest": 10}, "other_spins_edge_below_the_valence_band_top_eV": 0.97, "other_spins_edge_above_the_conduction_band_bottom_eV": 0.91, "top_and_bottom_have_opposite_spins": false}, "ground_state": {"method": "r²SCAN+U", "program": "our DFT code", "energy_above_hull_meV_per_atom": 0, "magnetic_order": "ferromagnetic"}, "notes_on_the_results": {"notes": ["The remaining notes are on the crystal's structure and ground state.", "The electrons with a U may settle in several states, and this is the lowest that a search found in this cell."]}, "run_times": {"this_property": ["Our DFT code, r²SCAN+U single point with density of states (28 atoms, 60 k-points, 560-point k-mesh for the density of states, spin-polarised): 3.2 min on 16 vCPUs (Intel Xeon)."]}}